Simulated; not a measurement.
{"formula": "Ba3Fe2SnO9", "space_group": "P-3m1", "property": "magnetic moments under pressure", "method": {"name": "r²SCAN+U (U = 2.5 eV on Fe), from cells of slightly less and more volume with the shape and atoms relaxed, at 0 K", "program": "dft", "known_error": "In our tests of r²SCAN on three strongly magnetic metals, the net moment's fall with pressure was within 12% of the measured one in two of them, but three times too small in YFe₂, and in 29 crystals whose d ln m/d ln V was 1 or more, another meta-GGA found no magnetic order in half, and typically differed by a factor of two in the rest."}, "notes": ["The values leave out spin–orbit coupling.", "The remaining notes are on the crystal's structure and ground state.", "r²SCAN+U can choose the wrong magnetic order, or give one to a crystal that really has none."], "caution": "The crystal's structure or ground state is in some doubt; see the notes after the results.", "structure": {"cell": {"a": 5.692, "c": 6.957}, "sites": [["Ba", "1a", 0, 0, 0], ["Ba", "2d", "1/3", "2/3", 0.3288], ["Fe", "2d", "1/3", "2/3", 0.8351], ["Sn", "1b", 0, 0, 0.5], ["O", "3e", 0.5, 0, 0], ["O", "6i", 0.1706, 0.8294, 0.6725]], "relaxed_in": "r²SCAN+U (U = 2.5 eV on Fe)", "starting_structure": "a calculated one from the Alexandria database"}, "values": {"log_moment_slope_with_log_volume": 0.5, "hydrostatic_bulk_modulus_GPa": 144}, "ground_state": {"method": "r²SCAN+U", "program": "dft", "energy_above_hull_meV_per_atom": 51, "magnetic_order": "ferromagnetic"}, "notes_on_the_results": {"notes": ["With 2% less and more volume (steps of 0.02 in ln V), and the shape and atoms relaxed, in the same magnetic order, the pressure changes by +3.05 and −2.72 GPa, which is a bulk modulus of 144 GPa. Each 1% of volume changes a by 0.33% and c by 0.33%.", "The integral of the spin density's size, which is 0.60 μB per atom, changes by −0.88% when squeezed and by +1.13% when stretched, so d ln m/d ln V is 0.50. The net moment changes by −0.045 and +0.097 μB per formula unit.", "The remaining notes are on the crystal's structure and ground state.", "The ground state's Fermi level lies about 1.4 eV below a gap of about 0.4 eV, with 2 holes between them for every 15 atoms.", "The crystal comes out as a metal with its U, which suits insulators: a U favours moments, and an order of charges or orbitals that would open a gap can be missed."]}, "run_times": {"this_property": ["r²SCAN+U relaxation in a fixed cell, 5 runs (15 atoms, 525 k-points, spin-polarised): from 26 s (3 steps) to 60 s (2 steps) on 16 vCPUs, summing to 3.4 min."]}}